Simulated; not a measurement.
{"formula": "Fr2MoOF5", "space_group": "I4mm", "property": "magnetocrystalline anisotropy and orbital moments", "method": {"name": "r²SCAN with spin–orbit coupling", "program": "dft", "known_error": "Our tests hardly cover such a crystal, and so don't give its error."}, "notes": ["These values belong to the calculated collinear order, which may well not be the real one, and another order would have others.", "With 4d and 5d ions we have set three insulators against measurements, whose sizes are uncertain by a factor of two or three. For SrRu₂O₆ and NaOsO₃ r²SCAN gave the measured easy axis, but a smaller size, by up to about five times, or fifteen with canting left out. For (NH₄)₂ReF₆, with rubidium standing in for its ammonium, it gave about twice the size that a powder's susceptibility suggests, and the other sign.", "The finest k-mesh has 216 points, with a smearing of 0.05 eV.", "The anisotropy is for 0 K, and includes the dipolar energy.", "An element's sites are numbered as they come in the structure.", "The remaining notes are on the crystal's structure and ground state.", "Nearly all the compounds of Fr from which the hull is built are copies of like elements' compounds, so a missing competing phase is likelier than usual.", "The gap in r²SCAN+U may be too narrow, but a U on Mo or W can also open a gap in a crystal that is really a metal.", "r²SCAN+U can choose the wrong magnetic order, or give one to a crystal that really has none.", "A U can give moments to a compound with one d electron that really has none, as it does the metal SrVO₃, and VO₂, whose ions really pair."], "caution": "Some of these results are doubtful; see the notes after them.", "values": {"spin_magnetisation_T": 0.06}, "structure": {"cell": {"a": 6.626, "c": 9.248}, "sites": [["Fr", "4b", 0, 0.5, 0], ["Mo", "2a", 0, 0, 0.2385], ["O", "2a", 0, 0, 0.0542], ["F", "2a", 0, 0, 0.4561], ["F", "8c", 0.209, 0.209, 0.2607]], "relaxed_in": "r²SCAN+U (U = 2.7 eV on Mo)", "starting_structure": "a guess, made by putting other elements into another crystal's structure, with its cell estimated from like compounds, by learned potentials and a fit to DFT's volumes"}, "ground_state": {"method": "r²SCAN+U", "program": "dft", "energy_above_hull_meV_per_atom": 0, "magnetic_order": "ferromagnetic", "kind_of_order_is_decided_in_this_method": false}, "notes_on_the_results": {"notes": ["These values may be far off, even in sign, since it is an insulator whose Mo has 1 of one spin's d orbitals, and none of the other's, over 80% full.", "The anisotropy is from self-consistent runs with spin–orbit coupling, since second variation fails for it. In r²SCAN, without the coupling, the spin moments within atomic spheres are Mo 0.44, O −0.07, F2 0.04 μB. This calculation leaves out the U, so its moments and gap differ from the ground state's. Without spin–orbit coupling, and on a rough k-mesh, the gap is about 1.7 eV. With the coupling, the narrowest in the self-consistent runs is 1.68 eV.", "The spins come out lying in the plane at right angles to c. Along c they cost 0.123 meV per magnetic atom more, so K = −0.097 MJ/m³. In our tests on insulators semilocal functionals have missed by as much as this K, so which direction is easiest is in some doubt.", "No orbital moments are given, since they come from second variation, which fails for this crystal.", "The anisotropy field 2|K|/M would be 4.3 T, but no field, magnetic hardness or energy product is given as a value where μ₀M is under 0.2 T.", "The remaining notes are on the crystal's structure and ground state.", "The magnetic order is undecided, since the lowest states are too close to rank with confidence.", "The gap depends on the order: in r²SCAN+U and on the same k-points, another state, with opposed spins and no net moment, has a gap that is 0.07 eV wider."]}, "run_times": {"this_property": ["r²SCAN single point with force-theorem magnetic anisotropy, stopped by an error (9 atoms, 75 k-points, spin-polarised): 13 s on 16 vCPUs (AMD EPYC).", "r²SCAN single point (9 atoms, 75 k-points, spin-polarised): 31 s on 4 vCPUs (Intel Xeon).", "pymatgen, Ewald sums of magnetic dipoles: 1 s on 4 vCPUs (AMD EPYC).", "r²SCAN+SOC single point, 3 runs (9 atoms, 75 k-points): 2.0 to 4.7 min each on 4 vCPUs (Intel Xeon), summing to 11 min.", "r²SCAN+SOC single point, 3 runs (9 atoms, 6×6×6 k-mesh): 81 s to 3.3 min each on 16 vCPUs (Intel Xeon), summing to 6.6 min.", "Together these used 2.6 vCPU-hours."]}}